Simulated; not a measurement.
{"formula": "Pb6BiSb2I3", "space_group": "C2/m", "property": "Bader charges", "method": {"name": "r²SCAN+rVV10, with Bader's analysis of the density", "program": "our DFT code", "known_error": "In our tests on over 100 crystals, our DFT code's and VASP's mean charges of an element differed by 0.01 e in the median, and by about 0.3 e at most, in perchlorates, where our DFT code's match a calculation with all the electrons."}, "notes": ["A Bader charge is not an oxidation state: in a salt it's usually smaller, and in an alloy it also counts how the atoms share the space.", "Our own script averages the atoms' charges, and gives any maximum of the density on a bond between two like atoms of a non-metal or metalloid to those atoms.", "Electrons between the atoms, as in an electride, count as an atom's unless the density has a maximum there.", "The values leave out spin–orbit coupling."], "caution": "The crystal's structure or ground state is in some doubt; see the notes after the results.", "structure": {"cell": {"a": 8.015, "b": 13.886, "c": 8.202, "beta": 109.02}, "sites": [["Pb", "4i", 0.2678, 0, 0.7869], ["Pb", "8j", 0.2407, 0.1694, 0.2135], ["Bi", "2a", 0, 0, 0], ["Sb", "4g", 0, 0.3332, 0], ["I", "2d", 0, 0.5, 0.5], ["I", "4h", 0, 0.1654, 0.5]], "relaxed_in": "r²SCAN+rVV10", "starting_structure": "a calculated one from the Alexandria database"}, "values": {"mean_charges_e": {"Pb": 0.64, "Bi": -0.64, "Sb": -0.74, "I": -0.57}, "mean_basin_volumes_Å3": {"Pb": 29.9, "Bi": 39.9, "Sb": 38.1, "I": 45.2}}, "ground_state": {"method": "r²SCAN+rVV10", "program": "our DFT code", "energy_above_hull_meV_per_atom": 5, "magnetic_order": "none"}, "notes_on_the_results": {"notes": ["The remaining notes are on the crystal's structure and ground state.", "The ground state's bands, in r²SCAN+rVV10, touch or overlap only slightly, and that functional can close a real gap.", "Spin–orbit coupling takes the ground state's density of states at the Fermi level from 0.01 to 0.05 per eV per atom."]}, "run_times": {"this_property": ["Our DFT code, r²SCAN+rVV10 single point with Bader charges (12 atoms, 6×6×6 k-mesh): 25 s on 16 vCPUs (Intel Xeon)."]}}